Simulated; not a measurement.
{"formula": "BaSi2O5", "space_group": "Pnma", "property": "the electronic and static permittivities, Born charges and optical vibrations at Γ", "method": {"name": "the dielectric response, starting from the crystal as relaxed in PBEsol", "program": "our DFT code", "run_in": "PBEsol", "as_run": ["Our DFT code calculated the response to a field and the vibrations at Γ by perturbation theory in PBEsol, for the relaxed crystal."], "by_quantity": ["birefringence: PBEsol, of the electrons alone, at long wavelengths; in size", "refractive index: PBEsol, of the electrons alone, at long wavelengths"], "in_general": "Perturbation theory gives the electronic permittivity and, except in most magnets, the Born charges. Where it can't take the ground state's functional, another stands in. Harmonic vibrations give the ions' part. Against measurements, r²SCAN's electronic permittivity was typically 5% off (HSE06's 2%), at worst 31% high or 66% low, and the top frequency 3%. Across 120 crystals, r²SCAN's static permittivity was typically 4% off below 20, and 21% above. Our DFT code gives the electrons' response and force constants. A repeat uses VASP. Our own scripts take slopes where runs give only forces or Berry phases, impose symmetry and sum rules, find the modes, and apply Gonze and Lee's formulas."}, "notes": ["Our DFT code calculated the response to a field and the vibrations at Γ by perturbation theory in PBEsol, for the relaxed crystal."], "structure": {"cell": {"a": 13.46, "b": 7.682, "c": 4.627}, "sites": [["Ba", "4c", 0.0433, 0.25, 0.2132], ["Si", "8d", 0.1824, 0.5473, 0.6387], ["O", "4c", 0.3411, 0.25, 0.0451], ["O", "8d", 0.0847, 0.0395, 0.7649], ["O", "8d", 0.2177, 0.0553, 0.3437]], "relaxed_in": "PBEsol", "starting_structure": "a measured one from the Crystallography Open Database"}, "values": {"electronic_permittivity": 2.81, "static_permittivity": 8.4, "refractive_index": 1.676, "birefringence": 0.033, "lowest_optical_vibration_at_Γ_in_cm⁻¹": 49, "highest_vibration_at_Γ_without_the_longitudinal_shift_in_cm⁻¹": 1143, "highest_vibration_at_Γ_with_the_longitudinal_shift_in_cm⁻¹": 1143}, "notes_on_the_results": {"notes": ["Electronic permittivity ε∞, with the ions held: 2.86 along a, 2.83 along b and 2.74 along c, with a mean of 2.81. Well below the gap and above the vibrations, the mean gives a refractive index of 1.676, and the birefringence is 0.033.", "Born charges in e, as means over directions: Ba +2.67, Si +3.10, O1 −1.80 (principal values −2.97, −1.37 and −1.05), O2 −1.75 (principal values −2.13, −1.67 and −1.45), O3 −1.78 (principal values −2.80, −1.55 and −1.01).", "Static permittivity, with the ions free and the cell held: 6.90 along a, 9.13 along b and 9.15 along c, with a mean of 8.40. Of the 5.59 that the ions add to the mean, 1.36 comes from the vibration at 106 cm⁻¹ (kinetic energy 49% Ba, 32% O and 20% Si), 1.36 from that at 90 cm⁻¹ (50% Ba, 30% O and 20% Si) and 0.60 from that at 134 cm⁻¹ (57% O, 32% Ba and 11% Si). The polar vibrations' mean frequency, weighted by what each adds and taken over inverse squares, is 124 cm⁻¹.", "Optical vibrations at Γ, without the longitudinal shift, run from 49 to 1143 cm⁻¹, and number 93. The lowest one's kinetic energy is 68% O and 25% Si, and the highest one's 61% O and 39% Si. With the field that a long polar wave brings, the highest frequency in any direction is 1143 cm⁻¹."]}, "run_times": {"this_calculation": ["Our DFT code, PBEsol DFPT Γ-point phonons, permittivity and Born charges with their ground state (32 atoms, 24 k-points, further k-points of its own for the field's response): 45 s on 16 vCPUs (AMD EPYC)."]}}